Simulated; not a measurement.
{"formula": "CdZnGe2P4", "space_group": "I-4", "property": "elastic stiffness", "method": {"name": "r²SCAN, from the stresses under strains of about 1% with the atoms relaxed, at 0 K", "program": "dft", "known_error": "In our tests of r²SCAN on semiconductors and insulators without moments, the bulk modulus was typically 6% from the measured one (167 crystals), and the shear modulus 4%, mostly too high (57)."}, "notes": ["The constants are the independent ones, in Voigt's notation, with x along a and y in the plane of a and b.", "The first three moduli are a polycrystal's, as Hill's means of Reuss's and Voigt's bounds, and they give the sound speeds and the Debye temperature. The hydrostatic bulk modulus is a single crystal's, in the limit of zero pressure. The minimum conductivity is Cahill's estimate of what vibrations alone would carry in the same solid fully disordered, at high temperature, and isn't the crystal's.", "An elastically stable crystal can still have unstable vibrations.", "The remaining notes are on the crystal's structure and ground state.", "The gap in r²SCAN is typically 20 to 30% too narrow, by our tests."], "values": {"bulk_modulus_GPa": 78.7, "shear_modulus_GPa": 46.0, "young_modulus_GPa": 115, "poisson_ratio": 0.26, "elastically_stable": true, "elastic_constants_GPa": {"C11": 122, "C12": 55.6, "C13": 59.0, "C33": 117, "C44": 60.4, "C66": 58.6, "C16": 0.0}, "density_g_per_cm3": 4.38, "hydrostatic_bulk_modulus_GPa": 78.7, "bulk_modulus_bounds_GPa": [78.7, 78.7], "shear_modulus_bounds_GPa": [43.6, 48.4], "universal_anisotropy_index": 0.54, "bulk_over_shear_modulus": 1.71, "young_moduli_along_x_y_z_GPa": [84.9, 84.9, 77.9], "linear_compressibilities_along_x_y_z_per_TPa": [4.2, 4.2, 4.3], "longitudinal_sound_speed_km_per_s": 5.65, "transverse_sound_speed_km_per_s": 3.24, "mean_sound_speed_km_per_s": 3.6, "debye_temperature_K": 387, "minimum_lattice_thermal_conductivity_W_per_m_K": 0.88}, "structure": {"cell": {"a": 5.594, "c": 10.817}, "sites": [["Cd", "2a", 0, 0, 0], ["Zn", "2c", 0, 0.5, 0.25], ["Ge", "2b", 0, 0, 0.5], ["Ge", "2d", 0, 0.5, 0.75], ["P", "8g", 0.2311, 0.2379, 0.6302]], "relaxed_in": "r²SCAN", "starting_structure": "a calculated one from the Open Quantum Materials Database"}, "ground_state": {"method": "r²SCAN", "program": "dft", "energy_above_hull_meV_per_atom": 12, "magnetic_order": "none"}, "run_times": {"this_property": ["r²SCAN relaxation in a fixed cell for the elastic constants, 4 runs (8 atoms, 128 k-points): from 13 s (4 steps) to 22 s (5 steps) on 16 vCPUs (AMD EPYC), summing to 66 s.", "r²SCAN relaxation in a fixed cell for the elastic constants (8 atoms, 128 k-points, 1 step): 10 s on 4 vCPUs (AMD EPYC).", "Together these used 18 vCPU-minutes."]}}